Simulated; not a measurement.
{"formula": "NaDySe2", "space_group": "R-3m", "property": "point defect", "of": {"defect": "Cr on Dy's site"}, "method": {"name": "r²SCAN+rVV10 supercell at one k-point, searched from several starting structures in PBEsol, corrected for its size, and set against HSE06's band edges", "program": "VASP 6.6.1, with our DFT code for the band edges and the permittivity, and pydefect 0.10.1 for the correction", "known_error": "Twenty-nine levels of Ti to Cu, nearly all in tetrahedral semiconductors, were 0.2 eV from measured ones on average, but both in gaps of over 3.5 eV were 0.8 too high; formation energies were 0.5 eV off for Schottky and Frenkel pairs, nearly all in halides, and a like calculation of neutral oxygen vacancies was 0.8 eV off."}, "notes": ["Charges from +3 to −3 were calculated, in a supercell of 48 atoms whose images lie 11.0 Å apart. There, at one mean-value k-point, away from Γ, VASP relaxed 39 defect structures with PBEsol, and then, with r²SCAN+rVV10, the best at each charge that the defect held. A relaxation stops, often at its first step in the second functional, once it is predicted to gain under 4 meV more in the first or 8 meV in the second, and that gain is counted. One that runs out of steps may have up to 50 meV left. The size correction (after Kumagai and Oba) uses a static permittivity of 8.8 to 15.2 by axis.", "Where Cr has a partly filled d or f shell, its levels are less sure, since r²SCAN misplaces such a shell.", "Only the nearest neighbours are listed, so longer bonds may be left out.", "The remaining notes are on the crystal's structure and ground state.", "Dy is calculated as trivalent, with its 4f electrons held in the core, so their moment and levels are left out. Its PAW file is pslibrary's, regenerated with an added f projector that was set by agreement with VASP.", "The gap in r²SCAN+rVV10 is usually too narrow, but the 4f levels that are left out, above all Pr's and Tb's, can really lie inside a wide gap, and make the real one narrower still."], "caution": "Some of these results are doubtful; see the notes after them.", "values": {"stable_charges": null, "transition_levels": null, "formation_energy_with_fermi_level_at_valence_band_top_eV": null, "formation_energy_with_fermi_level_in_mid_gap_eV": null}, "structure": {"cell": {"a": 4.103, "c": 20.584}, "sites": [["Na", "3a", 0, 0, 0], ["Dy", "3b", 0, 0, 0.5], ["Se", "6c", 0, 0, 0.2442]], "relaxed_in": "r²SCAN+rVV10", "starting_structure": "a calculated one from the Materials Project"}, "ground_state": {"method": "r²SCAN+rVV10", "program": "our DFT code", "energy_above_hull_meV_per_atom": 0, "magnetic_order_without_4f_moments": "none"}, "notes_on_the_results": {"notes": ["The band edges are HSE06's, by our DFT code, 2.6 eV apart. Aligned by the mean electrostatic potential, HSE06's valence-band top lies 0.27 eV below r²SCAN+rVV10's, and its conduction-band bottom 0.16 eV above r²SCAN+rVV10's, whose gap is 2.19 eV with the supercell's settings. The 4f electrons of Dy are held in the core, so any band edge, level or trapping that they would bring is left out. Unless it is said below, a deep level stays put while those edges move, so its depth changes by that edge's shift.", "The defect's levels aren't settled, since at a charge of +1 a run didn't finish or didn't settle.", "The study goes on without counting those runs of the defect, so none of the numbers below is settled. That leaves no calculated state at a charge of +1, though one there may be stable. It may lie far lower, so any formation energy below may be far too high, and any charge beyond those that were calculated is a guess. As the Fermi level rises through the gap, the defect's charge goes from 0 to −1. (0/−1) lies 1.93 eV above the valence-band top and 0.69 eV below the conduction-band bottom.", "At a charge of 0, with three unpaired electrons and 92% of the atoms' spin on one Cr, it has 6 Se at 2.64 Å, where Dy had 6 Se at 2.86 Å. At a charge of −1, with four unpaired electrons and 96% of the atoms' spin on one Cr, it has 6 Se at 2.67 to 2.84 Å, where Dy had 6 Se at 2.86 Å.", "Formation energy, not settled: 0.64 eV with the Fermi level in mid-gap (0.64 eV at the valence-band top and −0.05 eV at the conduction-band bottom), under the conditions of growth that favour the defect most, with chemical potentials, counted from the elements at 0 K, of 0.00 eV for Cr and −3.57 eV for Dy, in equilibrium with solid NaCrSe₂ from the Materials Project. Where the energy is below zero, the defect would form until it had moved the Fermi level.", "At a charge of −1 the defect can capture a hole from the valence-band top, which frees 1.93 eV. Its luminescence isn't settled, since its levels aren't, so these numbers are only for information. The atoms then move, by 3.7 amu^½ Å in mass-weighted distance, and give 0.56 eV to phonons, so the emission peaks at 1.37 eV. Of that relaxation, 0.18 eV is the correction for the cell's size, mostly for the ions' polarisation beyond it. The motion and its forces are only those within the cell. By the forces that set off that motion, the phonons' mean energy is 17 meV, and so the Huang–Rhys factor is 32. That makes the band 0.23 eV wide at half its height in the cold, and 0.41 eV at 300 K. The two states' parabolas cross 0.85 eV up, which is the classical barrier to capture without light. Any error in HSE06's gap passes into these energies."]}, "run_times": {"this_property": ["Our DFT code, r²SCAN single point, 2 runs (4 atoms): 6 s (108 k-points) and 8 s (400 k-points) on 4 vCPUs (AMD EPYC).", "Our DFT code, r²SCAN single point with band energies, 3 runs (4 atoms): from 6 s (108 k-points, bands at 8 k-points) to 7 s (196 k-points, bands at 4 k-points) on 4 vCPUs (AMD EPYC), summing to 20 s.", "Our DFT code, HSE06 single point (4 atoms, 108 k-points): 13 s on 16 vCPUs (AMD EPYC).", "Our DFT code, r²SCAN DFPT Γ-point phonons, permittivity and Born charges with their ground state (4 atoms, 108 k-points, 864-point k-mesh for the field's response in a reduced basis, 1,176-point k-mesh for the sum of the electric susceptibility): 4.5 min on 4 vCPUs (AMD EPYC).", "pydefect, finite-size charge corrections, 42 runs: 2 to 3 s each on 4 vCPUs, summing to 95 s.", "Its runs, timed or not, include those on the perfect crystal, and any on an element, but not those behind its hull of competing phases."]}}